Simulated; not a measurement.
{"formula": "SrCo4Zn8", "space_group": "I4/mmm", "property": "magnetic ground state among collinear orders", "method": {"name": "r²SCAN", "program": "dft", "known_error": "On metals of V to Ni other than oxides and halides in our tests, it told rightly whether a magnet has a net moment or is an antiferromagnet in 82 of 96, made strong magnets' net moments 14% too large on average, and gave moments to 13 of 22 that have no magnetic order. Its competing phases and elements may have used any of our builds. Put on one zero, their energies agreed within 0.13 meV per atom in nine of ten, but about one magnetic run in fifty ended in another state."}, "notes": ["The moments are spins alone, and a site's is that within a sphere whose radius is about 0.4 of its atom's shortest bond.", "The polarisation is averaged over about 0.1 eV.", "Moments that are too large can reverse the polarisation's sign, as they do in iron.", "r²SCAN puts the magnetic metals Cr, Fe and Co too low in energy beside many of their compounds, so one that has been made can seem unstable, most of all where that element is among its competing phases.", "In our tests r²SCAN made most magnetic metals' net moments too large, a few by over half. A weak moment can be several times too large, and even a large one may not be real."], "caution": "Some of these results are doubtful; see the notes after them.", "structure": {"cell": {"a": 8.8, "c": 4.887}, "sites": [["Sr", "2a", 0, 0, 0], ["Co", "8f", 0.25, 0.25, 0.25], ["Zn", "8i", 0.3406, 0, 0], ["Zn", "8j", 0.2632, 0.5, 0]], "relaxed_in": "r²SCAN", "starting_structure": "a guess, made by putting other elements into a known structure and scaling its cell"}, "values": {"magnetic_order": "ferromagnetic", "kind_of_order_is_decided_in_this_method": false, "net_moment_μB_per_formula_unit": 5.53, "magnetisation_T": 0.34, "site_moments_μB": {"Co": 1.55}, "spin_polarisation_at_fermi_level_percent": 7, "list_of_orders": [{"order": "parallel spins", "energy_meV_per_magnetic_atom": 0}, {"order": "spins opposed in none of the Co–Co pairs at 2.45 Å, half at 4.40 Å and all at 6.22 Å", "energy_meV_per_magnetic_atom": 3.4}, {"order": "spins opposed in none of the Co–Co pairs at 2.45 Å, half at 4.40 Å and half at 6.22 Å", "energy_meV_per_magnetic_atom": 6.3}, {"order": "spins opposed in none of the Co–Co pairs at 2.45 Å, all at 4.40 Å and none at 6.22 Å", "energy_meV_per_magnetic_atom": 35}, {"order": "spins opposed in all of the Co–Co pairs at 2.45 Å, none at 4.40 Å and none at 6.22 Å", "energy_meV_per_magnetic_atom": 228}]}, "ground_state": {"method": "r²SCAN", "program": "dft", "energy_above_hull_meV_per_atom": 79}, "notes_on_the_results": {"notes": ["By their coarse meshes of k-points, the list's energies can be several meV off.", "The magnetic order is undecided, since the lowest states are too close to rank with confidence. One of them has opposed spins and no net moment, and the values are for another.", "This is the lowest state found from 12 collinear starts. The list's distances and energies, per Co, are from rougher runs with fewer k-points, on the structure relaxed from parallel spins. With the two compared states relaxed and with the full k-points, the best other state lies 0.1 meV per Co higher. The list leaves out further states, from +122 up."]}}